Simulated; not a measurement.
{"formula": "C26H30N8NiS4", "space_group": "P-1", "property": "spin–orbit splittings at the band edges", "method": {"name": "r²SCAN with spin–orbit coupling", "program": "dft", "known_error": "In our tests on 11 semiconductors with no atom heavier than tellurium, r²SCAN's split-off energies were typically 5% under the measured ones (in Carrier and Wei, arXiv:cond-mat/0403409), while its gaps are usually too narrow, and its spin splittings have had only one test against measurement (Sakano et al., arXiv:1205.3005)."}, "notes": ["The bands, and so the gap, were made self-consistent with spin–orbit coupling, with no atom moved.", "The crystal has an inversion, which with time reversal keeps every level twofold, so no band's spins are split.", "Coordinates of k are in the reciprocal axes of the conventional cell."], "caution": "The crystal's structure or ground state is in some doubt; see the notes after the results.", "structure": {"cell": {"a": 8.375, "b": 8.624, "c": 10.785, "alpha": 105.57, "beta": 99.63, "gamma": 104.9}, "sites": [["Ni", "1a", 0, 0, 0], ["C", "2i", 0.116, 0.3026, 0.2608], ["C", "2i", 0.1291, 0.4595, 0.3521], ["C", "2i", 0.116, 0.3525, 0.8373], ["C", "2i", 0.1913, 1.0041, 0.6169], ["C", "2i", 0.2196, 0.2078, 0.2842], ["C", "2i", 0.3451, 0.2562, 0.404], ["C", "2i", 0.3207, 0.5889, 0.0833], ["C", "2i", 0.2949, 0.5184, 0.7218], ["C", "2i", 0.3742, 1.0105, 0.6656], ["C", "2i", 0.3558, 0.604, 0.9621], ["C", "2i", 0.4245, 0.1322, 0.9063], ["C", "2i", 0.4102, 0.7131, 0.2014], ["C", "2i", 0.5089, 0.2511, 1.0275], ["N", "2i", 0.136, 0.5907, 0.4224], ["N", "2i", 0.2647, 0.4895, 0.844], ["N", "2i", 0.4495, 0.2894, 0.5011], ["N", "2i", 0.4643, 0.1481, 0.7928], ["H", "2i", 0.0257, 0.4028, 0.8843], ["H", "2i", 0.1182, 0.9879, 0.6901], ["H", "2i", 0.0519, 0.2803, 0.7338], ["H", "2i", 0.1311, 0.8954, 0.5263], ["H", "2i", 0.1877, 0.1196, 0.595], ["H", "2i", 0.1522, 0.2677, 0.8876], ["H", "2i", 0.2214, 0.481, 0.0848], ["H", "2i", 0.2072, 0.4137, 0.6373], ["H", "2i", 0.271, 0.635, 0.7145], ["H", "2i", 0.322, 1.0192, 0.8957], ["H", "2i", 0.3795, 0.8915, 0.6804], ["H", "2i", 0.386, 0.7068, 0.2957], ["H", "2i", 0.4478, 0.0326, 0.5943], ["H", "2i", 0.4698, 0.229, 0.1135], ["H", "2i", 0.4253, 0.5256, 0.7155], ["S", "2i", 0.0388, 0.7704, 0.889], ["S", "2i", 0.196, 0.0166, 0.1653]], "relaxed_in": "r²SCAN+rVV10", "starting_structure": "a measured one from the Crystallography Open Database"}, "values": {"r²SCAN_gap_without_the_coupling_eV": 1.36, "r²SCAN_gap_with_the_coupling_eV": 1.36, "valence_top_at": "zone-boundary point k = (0.5, 0, −0.5)", "conduction_bottom_at": "zone-boundary point k = (0, 0.5, −0.5)", "valence_spin_splitting_meV": 0, "valence_spin_splitting_coefficient_α_eV_Å": 0, "conduction_spin_splitting_meV": 0, "conduction_spin_splitting_coefficient_α_eV_Å": 0}, "ground_state": {"method": "r²SCAN+rVV10", "program": "dft", "energy_above_hull_meV_per_atom": 224, "magnetic_order": "none"}, "notes_on_the_results": {"notes": ["Without the coupling, the conduction edge at the zone-boundary point k = (0, 0.5, −0.5) has three levels within 281 meV. With it, the second pair of levels there lies 277 meV higher than the first, and the third 281 meV higher. The closest fit to one threefold level has a split-off energy of under 1 meV. That doesn't count as a value, since unrelated levels can fit so small an energy by chance.", "Without the coupling, the valence edge isn't a threefold level that lies clear of the other bands, so it gets no split-off energy.", "The remaining notes are on the crystal's structure and ground state.", "The crystal's relaxation moved far from the starting structure.", "Its volume ends 8% smaller and its cell's b ends 8% shorter than in the measured structure from which it began. The calculation leaves out thermal and zero-point expansion.", "In our tests on crystals of molecules, so narrow a gap in r²SCAN+rVV10 was typically 40 to 50% narrower than HSE06's."]}, "run_times": {"this_property": ["r²SCAN single point, 2 runs (69 atoms): 13 s (18 k-points) and 44 s (72 k-points) on 16 vCPUs (Intel Xeon).", "r²SCAN single point with band energies, 2 runs (69 atoms, 18 k-points): 17 s (bands at 29 k-points) and 37 s (bands at 70 k-points) on 16 vCPUs (Intel Xeon).", "r²SCAN+SOC single point with band energies (69 atoms, 18 k-points, with a search for the band edges over many further k-points): 76 s on 16 vCPUs (Intel Xeon).", "Together these used 50 vCPU-minutes."]}}